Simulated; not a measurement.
{"formula": "Hf6ZnC4", "space_group": "Cmcm", "property": "relaxed structure and formation energy", "method": {"name": "r²SCAN", "program": "dft", "known_error": "On alloys and other crystals with few anions or none in our tests, it missed measured formation enthalpies by 0.05 eV per atom and volumes by 1.5% on average. Its competing phases and elements may have used any of our builds. Put on one zero, their energies agreed within 0.13 meV per atom in nine of ten, but about one magnetic run in fifty ended in another state."}, "notes": ["A learned potential took the relaxation's first steps, and DFT finished it. No distortion of lower symmetry was looked for, except any that an order of spins or orbitals brings, so the crystal may be unstable against one.", "The values with spin–orbit coupling rest on a further run, with no atom moved. All the others leave it out.", "The hull is built from a list of measured and predicted phases of these elements, in the same method. Most of those were relaxed by a learned potential and then loosely by DFT, which in a few left the potential's cell as it was.", "In our tests the cohesive energies of 22 transition metals missed by 0.4 eV per atom on average, and a compound carries its elements' errors in proportion.", "The states at the Fermi level are averaged over about 0.1 eV.", "A label such as Hf1 counts that element's sites, in the structure's order.", "Our list of phases has no other structure of this formula, so none was compared."], "values": {"formation_energy_eV_per_atom": -0.882, "energy_above_hull_meV_per_atom": 5, "cohesive_energy_eV_per_atom": 7.26, "band_gap_eV": 0.0, "states_at_fermi_level_per_eV_per_atom": 0.29, "unenhanced_sommerfeld_coefficient_mJ_per_K2_per_mol_of_atoms": 0.67, "density_g_per_cm3": 12.34, "volume_Å3_per_atom": 14.49, "magnetic_order": "none", "formation_energy_with_spin_orbit_eV_per_atom": -0.884, "band_gap_with_spin_orbit_eV": 0.0, "states_at_fermi_level_with_spin_orbit_per_eV_per_atom": 0.29, "dimensions_of_bonding": 3, "is_polar": false, "nearest_neighbours_Å": {"Hf–C": 2.23, "Hf–Zn": 2.68}, "neighbours": {"Hf1": "6 C (2 at 2.34 and 4 at 2.37 Å) and 12 Hf at 3.14 to 3.33 Å [HfC₆ octahedron]", "Hf2": "2 C at 2.32 Å (146° apart), 2 Zn at 2.68 Å and 10 Hf (4 at 3.16, 2 at 3.33 and 4 at 3.51 Å) [1 more Zn at 3.42 Å]", "Hf3": "5 C (1 at 2.27, 2 at 2.34 and 2 at 2.36 Å), 12 Hf at 3.16 to 3.51 Å and 1 Zn at 3.23 Å", "Hf4": "3 C (1 at 2.23 and 2 at 2.24 Å), 2 Zn at 2.74 Å and 10 Hf at 3.14 to 3.41 Å", "Zn": "8 Hf (2 at 2.68, 4 at 2.74 and 2 at 3.23 Å)", "C1 and C2": "6 Hf at 2.23 to 2.37 Å"}, "shortest_distances_of_other_pairs_Å": {"Zn–Zn": 3.33}, "lowest_mixture_of_other_formulas": [{"formula": "Hf6C5", "space_group": "C2/m", "share_of_atoms": 0.667, "formation_energy_eV_per_atom": -1.04, "structure_is_from": "Alexandria"}, {"formula": "Hf3ZnC", "space_group": "Cmcm", "share_of_atoms": 0.227, "formation_energy_eV_per_atom": -0.602, "structure_is_from": "Alexandria"}, {"formula": "Hf3Zn3C", "space_group": "Fd-3m", "share_of_atoms": 0.106, "formation_energy_eV_per_atom": -0.543, "structure_is_from": "the Materials Project"}], "energy_above_that_mixture_meV_per_atom": 5}, "structure": {"cell": {"a": 3.333, "b": 11.031, "c": 17.341}, "sites": [["Hf", "4a", 0, 0, 0], ["Hf", "4c", 0, 0.1506, 0.25], ["Hf", "8f", 0, 0.2745, 0.5785], ["Hf", "8f", 0, 0.4631, 0.1516], ["Zn", "4c", 0, 0.8405, 0.25], ["C", "8f", 0, 0.0899, 0.1219], ["C", "8f", 0, 0.3615, 0.0402]], "relaxed_in": "r²SCAN", "before_relaxation": {"source": "a calculated one from the Alexandria database", "space_group": "Cmcm", "cell": {"a": 3.343, "b": 11.066, "c": 17.42}, "sites": [["Hf", "4a", 0, 0, 0], ["Hf", "4c", 0, 0.1503, 0.25], ["Hf", "8f", 0, 0.2741, 0.5782], ["Hf", "8f", 0, 0.4638, 0.1506], ["Zn", "4c", 0, 0.8413, 0.25], ["C", "8f", 0, 0.0905, 0.1221], ["C", "8f", 0, 0.3615, 0.04]]}}, "notes_on_the_results": {"notes": ["Through its 2 to 6 C, each Hf shares edges with 0 to 12 Hf, and corners with 6 to 10 Hf (Hf–C–Hf 88 to 179°). That count leaves out Zn.", "The formation energy is relative to hcp Hf, hcp Zn and graphite.", "The relaxed crystal is itself among the listed phases, one from Alexandria.", "No lower state came from starting with parallel spins."]}, "run_times": {"relaxation_and_ground_state": ["The learned potential PET-MAD, first guess at the structure, which DFT may not use (22 atoms): 12 s on 4 vCPUs (AMD EPYC).", "r²SCAN single point, 2 runs (22 atoms): 48 s (96 k-points, light settings) and 81 s (40 k-points, spin-polarised) on 4 vCPUs (Intel Xeon).", "r²SCAN single point, 3 runs (22 atoms): from 30 s to 52 s (both of those: 96 k-points, spin-polarised, light settings) on 16 vCPUs (Intel Xeon), summing to 2.0 min.", "r²SCAN relaxation (22 atoms, 160 k-points, 5 steps): 43 s on 16 vCPUs (Intel Xeon).", "r²SCAN single point with band energies (22 atoms, 160 k-points, bands at 143 k-points): 88 s on 16 vCPUs (Intel Xeon).", "r²SCAN single point with density of states (22 atoms, 54 k-points, 432-point k-mesh for the density of states): 11 s on 16 vCPUs (AMD EPYC).", "r²SCAN+SOC single point with density of states (22 atoms, 54 k-points, 432-point k-mesh for the density of states): 49 s on 16 vCPUs (AMD EPYC).", "Together these used 93 vCPU-minutes."]}}